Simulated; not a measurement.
{"formula": "TlAmTe2", "space_group": "R-3m", "property": "band gap", "method": {"name": "HSE06, without phonons or spin–orbit coupling", "program": "our DFT code", "known_error": "We have no test on such magnets, and in our tests on four magnetic dioxides of actinides HSE06 missed the measured gap by 0.3 eV on average."}, "notes": ["Whether the gap is direct is judged in the zone of the magnetic cell, which is twice as large as the crystal's primitive cell and folds its bands.", "With americium this gap may depend on the code: in our one test, of its diiodide, VASP's was 0.4 eV narrower than our DFT code's.", "Spin–orbit coupling, which is left out, may narrow or close this gap.", "In our tests on 202 insulators with thallium, it took 0.15 eV off the gap in the median, and up to 1.0.", "HSE06 with spin–orbit coupling isn't set up here for magnets.", "The remaining notes are on the crystal's structure and ground state.", "Nearly all the compounds of Am from which the hull is built are copies of like elements' compounds, so a missing competing phase is likelier than usual.", "A partly filled 5f shell has several states in r²SCAN, and a calculation can end in one that is up to 0.1 eV per atom above the lowest, with another gap and another ranking of the magnetic orders. In our tests, r²SCAN's volumes for metals with moments on americium ran from 4 to 15% too large. In our tests against measurement, r²SCAN bound trivalent americium too weakly, by about 0.8 eV for each Am atom, and tetravalent by 0.4. So it can make americium divalent where it really isn't.", "The ground state's moments on americium are the spins alone, without the orbital moments that spin–orbit coupling brings. In trivalent americium, the usual kind, the orbital moment cancels the spin, so americium may really have no moment.", "DFT can miss strong correlation in the 5f bands of americium, so the real states at the Fermi level may be quite different.", "r²SCAN+rVV10 can give a metal moments that are too large, or that the real one lacks, and can choose the wrong order."], "structure": {"cell": {"a": 4.528, "c": 23.761}, "sites": [["Tl", "3a", 0, 0, 0], ["Am", "3b", 0, 0, 0.5], ["Te", "6c", 0, 0, 0.24]], "relaxed_in": "r²SCAN+rVV10", "starting_structure": "a guess, made by putting other elements into another crystal's structure, with its cell estimated from like compounds, by learned potentials and a fit to DFT's volumes"}, "values": {"band_gap_eV": 0.34, "gap_type": "indirect", "least_direct_gap_eV": 1.15, "band_gap_with_spin_orbit_eV": null}, "ground_state": {"method": "r²SCAN+rVV10", "program": "our DFT code", "energy_above_hull_meV_per_atom": 12, "band_gap_eV": 0.0, "band_gap_with_spin_orbit_eV": 0.0, "magnetic_order": "antiferromagnetic"}, "run_times": {"this_property": ["Our DFT code, HSE06 single point with band energies (8 atoms, 64 k-points, bands at 3 k-points, spin-polarised): 3.7 min on 16 vCPUs (AMD EPYC).", "Our DFT code, HSE06 single point with band energies (8 atoms, 64 k-points, bands at 3 k-points, spin-polarised): 3.9 min on 32 vCPUs (Intel Xeon).", "Our DFT code, PBEsol+U single point, 2 runs (8 atoms, 16 k-points, spin-polarised): 6 to 7 s each on 4 vCPUs (Intel Xeon).", "Our DFT code, PBEsol+U search for the lowest filling of the orbitals (8 atoms, 16 k-points, spin-polarised, light settings): 11 s on 4 vCPUs (Intel Xeon).", "Together these used 3.1 vCPU-hours."]}}